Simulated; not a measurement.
{"formula": "PdAu", "space_group": "Pm-3m", "property": "plasma frequency and Fermi velocity", "method": {"name": "r²SCAN", "program": "The DFT code and BoltzTraP2 26.3.1", "known_error": "In our tests on 28 metals, its plasma frequencies missed the measured ones by 13% in the median and were mostly too high, most of all in the magnets Fe and FeSn, at 1.7 and 2.6 times the measured."}, "notes": ["BoltzTraP2 interpolated the bands from 1360 irreducible k-points. The sums over the Fermi surface are at 300 K, without spin–orbit coupling. The plasma frequency is Drude's, unscreened. All electrons are taken to have one mean free path λ, which isn't calculated. Correlations that make electrons heavier are left out."], "caution": "The crystal's structure or ground state is in some doubt; see the notes after the results.", "structure": {"cell": {"a": 3.193}, "sites": [["Pd", "1a", 0, 0, 0], ["Au", "1b", 0.5, 0.5, 0.5]], "relaxed_in": "r²SCAN", "starting_structure": "a calculated one from the Alexandria database"}, "values": {"plasma_frequency_eV": 6.24, "rms_fermi_velocity_1e5_m_per_s": 6.17, "resistivity_times_mean_free_path_1e-16_ohm_m2": 9.52}, "ground_state": {"method": "r²SCAN", "program": "dft", "energy_above_hull_meV_per_atom": 26, "magnetic_order": "none"}, "notes_on_the_results": {"notes": ["On their own k-mesh, these sums have 0.64 states per eV and atom at the Fermi level.", "The remaining notes are on the crystal's structure and ground state.", "The crystal lies 26 meV per atom above another structure of this formula, one from our own calculations in space group I4_1/amd."]}, "run_times": {"this_property": ["r²SCAN single point with band energies, 7 runs (2 atoms, 1,372 k-points): from 6 s (bands at 231 k-points) to 10 s (bands at 1,360 k-points) on 4 vCPUs (AMD EPYC), summing to 52 s.", "BoltzTraP2, band interpolation and Boltzmann transport, 4 runs (2 atoms, 3 bands): from 13 s (91 irreducible k-points) to 44 s (1,360 irreducible k-points) on 4 vCPUs (AMD EPYC), summing to 85 s.", "Together these used 9.1 vCPU-minutes."]}}